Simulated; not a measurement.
{"formula": "VF2", "space_group": "P4_2/mnm", "property": "orbital make-up of the electronic states", "method": {"name": "r²SCAN+U (U = 1 eV on V), with Löwdin's projections of the states", "program": "our DFT code", "known_error": "In our tests on eleven compounds of Cr to Ni, VASP's U, which acts on other orbitals than our DFT code's, gave the d states 1 to 9 points more of the valence edge, in one made the lowest empty state another band's, and moved the d states' centre up by up to 0.4 eV and the anion's p down by up to 0.6 in the five where those were compared, while another choice of orbitals often changes a share by 10 to 60% of itself."}, "notes": ["Our DFT code projects the states on free atoms' orbitals, made orthogonal by Löwdin's method, and our own script averages over energy, so counts and shares are approximate.", "A shell's centre is the mean energy of the middle 80% of its filled states, over all its element's atoms, and its marks are the means around their 10% and 90% points. Its count includes its share of the bonds, so a formally empty shell has one too.", "What a shell has below the lowest energy that is counted, as in the 2s bands of N, O and F, is left out, so its count can be short.", "Energies are from the valence-band top, and states are counted down to −12 eV. A shell may have gaps between its marks, so its centre is a mean and needn't be a level. Weight in a distant band can pull a mark far out, and the centre too.", "The U lowers the filled states of the shell that it acts on and raises the empty ones, so these figures depend on its size.", "The shares of the highest filled and the lowest empty state are means over any states that are degenerate with them. Those within 0.3 eV can differ, since a flatter band nearby can outweigh that state.", "The remaining notes are on the crystal's structure and ground state.", "In our tests on five chlorides and bromides, the gap in r²SCAN with a U was up to 1.5 eV too narrow. We have tested no fluoride, whose gap may be several eV too narrow.", "r²SCAN+U can choose the wrong magnetic order, or give one to a crystal that really has none."], "caution": "Some of these results are doubtful; see the notes after them.", "values": {"filled_shells": {"V 3d": {"electrons_per_atom": 3.4, "centre_eV": -1.04, "lower_mark_eV": -7.1, "upper_mark_eV": -0.2}, "F 2p": {"electrons_per_atom": 5.7, "centre_eV": -6.83, "lower_mark_eV": -8.0, "upper_mark_eV": -5.9}}, "shares_within_0.3_eV_of_the_valence_band_top_percent": {"V 3d": 90, "F 2p": 9, "the rest": 1}, "shares_within_0.3_eV_of_the_conduction_band_bottom_percent": {"V 3d": 4, "F 2p": 1, "the rest": 95}, "shares_of_the_highest_filled_state_percent": {"V 3d": 86, "F 2p": 13, "the rest": 1}, "shares_of_the_lowest_empty_state_percent": {"V 3d": 3, "the rest": 97}}, "structure": {"cell": {"a": 4.825, "c": 3.224}, "sites": [["V", "2a", 0, 0, 0], ["F", "4f", 0.3043, 0.3043, 0]], "relaxed_in": "r²SCAN+U (U = 1 eV on V)", "starting_structure": "a measured one from the Crystallography Open Database"}, "ground_state": {"method": "r²SCAN+U", "program": "our DFT code", "energy_above_hull_meV_per_atom": 0, "magnetic_order": "antiferromagnetic"}, "notes_on_the_results": {"notes": ["The rest of the states lies in shells that aren't named, such as most elements' outer s, or in no orbital, as between the atoms. At the conduction-band bottom it is so large that the named shells are a poor description. Most metals' empty p shells aren't projected on, so their neighbours' counts and shares take in part of that weight."]}, "run_times": {"this_property": ["Our DFT code, r²SCAN+U single point with density of states (12 atoms, 5×5×5 k-mesh, 1,452-point k-mesh for the density of states, spin-polarised): 38 s on 16 vCPUs (AMD EPYC)."]}}